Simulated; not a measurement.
{"material": "amorphous Ga₀.₉La₀.₁O₁.₅ on 4H-SiC", "family": "amorphous insulators on GaN and silicon carbide", "design": {"channel": "4H-SiC", "host": "Ga", "guest": "La", "share": 0.1, "nitrogen": 0}, "what": "one cell of amorphous Ga₀.₉La₀.₁O₁.₅", "formula": "Ga43La5O72", "method": "Quenched from the melt with the learned potential PET-MAD, which also gave the vibrations, and relaxed with its cell in r²SCAN (our DFT code). The gap with vibrations is from one snapshot, so its difference from the gap at rest is noisy. A gap is at Γ. It passes over one filled level for every 20 anions, and up to as many empty ones that are spread over fewer than ten atoms. The optical permittivity is from r²SCAN in VASP.", "check_against_measurements": {"summary": "Barriers for holes were compared with 18 photoemission values from three groups, mostly of simple oxides on GaN. A change of insulator within one group's values was 0.63 eV off, against 1.03 eV for predicting no change, but among the metal oxides alone it was hardly better than predicting no change. Barriers for electrons failed the same check (1.6 eV off, no better than no change), and oxynitrides, the interface's own dipole and the other properties are unchecked.", "properties": {"barrier for holes": {"bar": "missed, with an error in a change of 0.63 eV, where 0.5 was allowed and predicting no change gives 1.03", "least_change_taken_as_resolved": "0.65 eV"}}, "failed": {"barrier for electrons": "an error in a change of 1.63 eV, against a bar of 0.50 and 1.60 for predicting no change"}}, "known_limit": "Against 12 measured cases on GaN and SiC, ten of this method's conduction edges were within about 0.8 eV, as often high as low. MgO's was about 3 eV too low, and that of an oxide of Al and Ti 1.5 eV too high. So a change in the barrier for electrons between insulators was no better than predicting none.", "caveats": ["By our own rule, a cell is partly crystallised if its cations' strongest Bragg peak is over half a perfect crystal's. Glassy ones have 0.15 to 0.4 of it, and some lie between.", "The hybrid's gaps of these glasses can miss those of real films by about 2 eV either way. Silica's is 9.9 eV against a measured 8.9 (Afanas'ev and Stesmans, 2000), and MgO's barriers on GaN are 2.3 eV for holes and 0.1 for electrons, against a measured 1.2 and 2.8 (Supardan and colleagues, 2019)."], "quench_ps": 15.0, "partly_crystallised": false, "density_g_cm3": 5.223, "optical_permittivity_zz": 3.565, "gap_ev": {"r2scan": 2.997, "hse06": 4.12, "dielectric_dependent_pbe0": 5.158, "dielectric_dependent_pbe0_with_vibrations": 4.918}, "cations": {"Ga": {"anions_around": 4.442, "median_bond_angstrom": 1.882}, "La": {"anions_around": 7.4, "median_bond_angstrom": 2.484}}, "largest_force_left_ev_angstrom": 0.019, "structure_from_learned_potential": {"lattice_angstrom": [[11.542, 0.0, 0.0], [0.0, 11.542, 0.0], [0.0, 0.0, 11.542]], "sites_fractional": [["O", 0.1915, 0.104, 0.1126], ["O", 0.6982, 0.4288, 0.0443], ["O", 0.4515, 0.3271, 0.5199], ["O", 0.3348, 0.4525, 0.6879], ["Ga", 0.1399, 0.5308, 0.255], ["O", 0.5976, 0.3724, 0.299], ["Ga", 0.1017, 0.831, 0.9566], ["O", 0.8361, 0.8886, 0.639], ["Ga", 0.5097, 0.2162, 0.9026], ["O", 0.4847, 0.8624, 0.5175], ["O", 0.6364, 0.9851, 0.6588], ["O", 0.0621, 0.7068, 0.0481], ["Ga", 0.1881, 0.1537, 0.2599], ["O", 0.8949, 0.3629, 0.1161], ["Ga", 0.7001, 0.1165, 0.3267], ["O", 0.2298, 0.3745, 0.9251], ["Ga", 0.6917, 0.7175, 0.9758], ["Ga", 0.5437, 0.9275, 0.8984], ["Ga", 0.3497, 0.3721, 0.8237], ["Ga", 0.7302, 0.5532, 0.6712], ["Ga", 0.1915, 0.0283, 0.7571], ["O", 0.8068, 0.1411, 0.6925], ["Ga", 0.3462, 0.3257, 0.3975], ["Ga", 0.3551, 0.2171, 0.6141], ["O", 0.0127, 0.9343, 0.0433], ["Ga", 0.7035, 0.7328, 0.238], ["Ga", 0.0897, 0.3743, 0.5205], ["O", 0.849, 0.3854, 0.3717], ["Ga", 0.1206, 0.1177, 0.5076], ["O", 0.0076, 0.5116, 0.8884], ["O", 0.7663, 0.0091, 0.4261], ["Ga", 0.6137, 0.4757, 0.1813], ["O", 0.4668, 0.5394, 0.1677], ["O", 0.4646, 0.7371, 0.3055], ["O", 0.7389, 0.5734, 0.2177], ["O", 0.0251, 0.0281, 0.7874], ["Ga", 0.9683, 0.1534, 0.6785], ["Ga", 0.3926, 0.5893, 0.3195], ["O", 0.4629, 0.587, 0.474], ["O", 0.6857, 0.2064, 0.4644], ["O", 0.1924, 0.0562, 0.3838], ["O", 0.1793, 0.4739, 0.1134], ["Ga", 0.6369, 0.4368, 0.8825], ["Ga", 0.5411, 0.731, 0.452], ["O", 0.7998, 0.1865, 0.2228], ["O", 0.8955, 0.6332, 0.4776], ["O", 0.0668, 0.2516, 0.2766], ["O", 0.8739, 0.6425, 0.7152], ["O", 0.3396, 0.2179, 0.2787], ["O", 0.6875, 0.7517, 0.3948], ["O", 0.2591, 0.8659, 0.9558], ["Ga", 0.9777, 0.808, 0.1467], ["Ga", 0.2659, 0.5882, 0.7256], ["O", 0.216, 0.1271, 0.6402], ["O", 0.6385, 0.284, 0.8291], ["O", 0.4026, 0.2313, 0.7678], ["O", 0.8368, 0.6476, 0.9964], ["O", 0.9734, 0.5675, 0.2206], ["O", 0.5685, 0.0551, 0.2599], ["La", 0.4057, 0.7505, 0.1031], ["Ga", 0.9964, 0.6261, 0.6044], ["Ga", 0.8553, 0.5228, 0.1095], ["La", 0.3516, 0.3596, 0.1093], ["O", 0.6166, 0.5987, 0.9037], ["Ga", 0.5251, 0.6574, 0.7813], ["O", 0.0304, 0.7924, 0.5772], ["Ga", 0.9437, 0.4094, 0.7752], ["O", 0.3072, 0.4525, 0.3138], ["O", 0.3831, 0.6997, 0.7102], ["O", 0.0121, 0.792, 0.8268], ["O", 0.6712, 0.4709, 0.5394], ["O", 0.4715, 0.3873, 0.9325], ["O", 0.4735, 0.7704, 0.9008], ["O", 0.2361, 0.6232, 0.8785], ["La", 0.3969, 0.9789, 0.3688], ["O", 0.4275, 0.95, 0.7793], ["Ga", 0.9193, 0.2892, 0.2616], ["Ga", 0.2009, 0.8101, 0.2993], ["Ga", 0.7355, 0.1587, 0.8365], ["Ga", 0.9206, 0.5286, 0.3673], ["O", 0.3001, 0.8939, 0.2058], ["O", 0.604, 0.0755, 0.8874], ["O", 0.4643, 0.9576, 0.0432], ["Ga", 0.6942, 0.363, 0.4245], ["Ga", 0.9834, 0.8965, 0.6955], ["O", 0.4036, 0.1653, 0.0243], ["Ga", 0.302, 0.0291, 0.0197], ["O", 0.6903, 0.8463, 0.8726], ["Ga", 0.3352, 0.817, 0.8164], ["O", 0.8362, 0.816, 0.2161], ["O", 0.7867, 0.4494, 0.7853], ["O", 0.1666, 0.6329, 0.6119], ["Ga", 0.7317, 0.0787, 0.5652], ["Ga", 0.5296, 0.0937, 0.1114], ["O", 0.243, 0.6566, 0.2657], ["Ga", 0.4807, 0.9721, 0.6317], ["O", 0.0125, 0.4615, 0.635], ["O", 0.0069, 0.0211, 0.5724], ["La", 0.0337, 0.1354, 0.9779], ["O", 0.6418, 0.7042, 0.67], ["O", 0.829, 0.1757, 0.9627], ["La", 0.8853, 0.8443, 0.4267], ["O", 0.6172, 0.7621, 0.1072], ["Ga", 0.9363, 0.6558, 0.868], ["O", 0.217, 0.8746, 0.7122], ["O", 0.0765, 0.4793, 0.3989], ["O", 0.56, 0.505, 0.7245], ["Ga", 0.7085, 0.8443, 0.7101], ["O", 0.4267, 0.0909, 0.5439], ["Ga", 0.1911, 0.7889, 0.5758], ["Ga", 0.7584, 0.2679, 0.076], ["O", 0.9932, 0.2618, 0.796], ["O", 0.6051, 0.2243, 0.07], ["O", 0.2595, 0.8331, 0.4462], ["Ga", 0.5003, 0.4679, 0.5798], ["O", 0.0101, 0.2361, 0.5381], ["O", 0.2194, 0.0877, 0.8955], ["O", 0.0476, 0.8276, 0.2907], ["O", 0.2301, 0.2927, 0.5046], ["Ga", 0.1527, 0.5142, 0.9616]]}, "structure_after_r2scan": {"lattice_angstrom": [[11.79, 0.067, -0.097], [0.067, 11.552, 0.235], [-0.097, 0.235, 11.314]], "sites_fractional": [["O", 0.1577, 0.1346, 0.1291], ["O", 0.6793, 0.4172, 0.0334], ["O", 0.4552, 0.337, 0.5269], ["O", 0.2562, 0.4221, 0.6817], ["Ga", 0.1501, 0.5276, 0.267], ["O", 0.6049, 0.368, 0.2953], ["Ga", 0.117, 0.8506, 0.9489], ["O", 0.839, 0.9017, 0.6303], ["Ga", 0.5134, 0.2255, 0.8921], ["O", 0.4801, 0.8673, 0.5097], ["O", 0.6417, 0.9736, 0.6476], ["O", 0.0468, 0.7179, 0.0306], ["Ga", 0.1734, 0.179, 0.2786], ["O", 0.89, 0.3696, 0.1149], ["Ga", 0.6905, 0.1218, 0.3291], ["O", 0.1917, 0.3141, 0.9379], ["Ga", 0.6982, 0.7099, 0.9648], ["Ga", 0.5544, 0.9294, 0.8852], ["Ga", 0.3084, 0.3549, 0.8339], ["Ga", 0.7686, 0.5769, 0.6327], ["Ga", 0.1966, 0.0277, 0.7677], ["O", 0.8101, 0.1399, 0.6939], ["Ga", 0.3531, 0.3321, 0.4028], ["Ga", 0.3566, 0.2173, 0.6168], ["O", 0.0184, 0.9422, 0.0404], ["Ga", 0.7095, 0.723, 0.2303], ["Ga", 0.1301, 0.3941, 0.568], ["O", 0.8529, 0.3859, 0.3822], ["Ga", 0.1226, 0.1391, 0.5179], ["O", 0.0074, 0.5156, 0.8999], ["O", 0.772, 0.0082, 0.4161], ["Ga", 0.6161, 0.4766, 0.1729], ["O", 0.4699, 0.5406, 0.1669], ["O", 0.4557, 0.7504, 0.2936], ["O", 0.7431, 0.5639, 0.2169], ["O", 0.033, 0.0464, 0.7848], ["Ga", 0.9659, 0.1715, 0.6841], ["Ga", 0.3966, 0.5967, 0.3105], ["O", 0.4742, 0.5936, 0.4631], ["O", 0.6927, 0.2031, 0.4699], ["O", 0.1887, 0.0658, 0.396], ["O", 0.1735, 0.4534, 0.1272], ["Ga", 0.6546, 0.445, 0.8555], ["Ga", 0.5399, 0.743, 0.4374], ["O", 0.7879, 0.1966, 0.2234], ["O", 0.8827, 0.6194, 0.5052], ["O", 0.0492, 0.26, 0.314], ["O", 0.8856, 0.6657, 0.7322], ["O", 0.3304, 0.2237, 0.2889], ["O", 0.6865, 0.7524, 0.3856], ["O", 0.2634, 0.7895, 0.937], ["Ga", 0.9736, 0.8165, 0.1348], ["Ga", 0.2671, 0.5742, 0.7287], ["O", 0.2211, 0.1322, 0.6541], ["O", 0.6393, 0.2945, 0.818], ["O", 0.3908, 0.2274, 0.7748], ["O", 0.8392, 0.6418, 0.9995], ["O", 0.9816, 0.5627, 0.2427], ["O", 0.5609, 0.0588, 0.2694], ["La", 0.4177, 0.7522, 0.0832], ["Ga", 0.004, 0.6452, 0.6248], ["Ga", 0.8707, 0.5295, 0.1248], ["La", 0.3538, 0.3502, 0.1151], ["O", 0.6266, 0.5963, 0.8875], ["Ga", 0.5283, 0.6513, 0.7653], ["O", 0.0301, 0.8058, 0.5641], ["Ga", 0.9401, 0.4264, 0.7815], ["O", 0.3098, 0.4624, 0.3203], ["O", 0.3776, 0.6859, 0.7069], ["O", 0.0241, 0.8131, 0.8181], ["O", 0.6799, 0.4736, 0.5342], ["O", 0.4376, 0.3618, 0.9365], ["O", 0.4903, 0.769, 0.8778], ["O", 0.2648, 0.5286, 0.8859], ["La", 0.3829, 0.9929, 0.3671], ["O", 0.4289, 0.9528, 0.7703], ["Ga", 0.9093, 0.2939, 0.2636], ["Ga", 0.1985, 0.8098, 0.2828], ["Ga", 0.732, 0.1634, 0.8312], ["Ga", 0.9409, 0.5153, 0.3983], ["O", 0.2858, 0.9103, 0.1809], ["O", 0.598, 0.0829, 0.8577], ["O", 0.5054, 0.9386, 0.0391], ["Ga", 0.7013, 0.36, 0.4245], ["Ga", 0.9874, 0.916, 0.6846], ["O", 0.3851, 0.1383, 0.0665], ["Ga", 0.2683, 0.0378, 0.073], ["O", 0.7016, 0.8457, 0.8662], ["Ga", 0.3445, 0.8152, 0.8006], ["O", 0.8359, 0.8111, 0.2058], ["O", 0.7876, 0.4636, 0.7584], ["O", 0.165, 0.652, 0.6319], ["Ga", 0.7516, 0.0623, 0.5665], ["Ga", 0.5269, 0.0762, 0.1102], ["O", 0.2442, 0.6606, 0.2486], ["Ga", 0.4892, 0.9765, 0.6235], ["O", 0.0173, 0.4811, 0.6505], ["O", 0.9993, 0.0443, 0.5664], ["La", 0.0202, 0.1469, 0.9757], ["O", 0.6536, 0.6987, 0.6552], ["O", 0.8172, 0.1754, 0.9672], ["La", 0.8829, 0.8451, 0.4123], ["O", 0.6218, 0.7376, 0.0978], ["Ga", 0.9574, 0.6754, 0.8909], ["O", 0.2249, 0.8855, 0.699], ["O", 0.0969, 0.4921, 0.427], ["O", 0.5258, 0.4956, 0.7251], ["Ga", 0.7205, 0.8359, 0.7043], ["O", 0.4264, 0.0982, 0.5383], ["Ga", 0.1894, 0.8006, 0.5683], ["Ga", 0.7412, 0.2678, 0.0726], ["O", 0.9703, 0.2747, 0.8085], ["O", 0.5936, 0.2069, 0.0529], ["O", 0.2572, 0.832, 0.4314], ["Ga", 0.5241, 0.4724, 0.5673], ["O", 0.0342, 0.2645, 0.5693], ["O", 0.2046, 0.0106, 0.9273], ["O", 0.0469, 0.8268, 0.2809], ["O", 0.2392, 0.2857, 0.5023], ["Ga", 0.1425, 0.4659, 0.9685]]}, "run_times": ["r²SCAN and HSE06 on the channel's crystal in our DFT code (8 atoms): 8 s on 16 vCPUs (Intel Xeon).", "melt, quench and vibrations of the glass with PET-MAD, 6 runs (120 atoms): 1,755 to 3,401 s each on 4 vCPUs (AMD EPYC, Intel Xeon).", "r²SCAN relaxation of the glass in our DFT code, 6 runs (120 atoms): 153 to 1,069 s each on 16 vCPUs (AMD EPYC, Intel Xeon).", "levels of the glass in our DFT code, once with HSE06 and twice with dielectric-dependent PBE0, 6 runs (120 atoms): 466 to 1,657 s each on 16 vCPUs (AMD EPYC, Intel Xeon).", "melt and quench of the insulator on the channel with PET-MAD, 10 runs (290 atoms): 1,065 to 2,016 s each on 16 vCPUs (AMD EPYC).", "r²SCAN relaxation of the stack in our DFT code, 10 runs (386 atoms): 234 to 537 s each on 16 vCPUs (Intel Xeon)."]}